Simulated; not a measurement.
{"material": "amorphous SiO₂/largely crystalline HfO₂ with an oxide layer of 75% Ti and 25% Mo", "family": "dipole layers between amorphous silica and largely crystalline hafnia", "design": {"dopant": "Ti", "codopant": "Mo", "share": 25}, "added_cations_1e14_per_cm2": {"Mo": 1.81, "Ti": 5.44}, "method": "Learned potentials made this structure. NEP89 quenched the two films, and PET-MAD relaxed them, and then, with every mass set to 25 u, melted the middle of the stack at 5000 K, held it at 3200 K for 4.5 ps, cooled it to 1400 K in 9 ps and then to 100 K, and relaxed it. r²SCAN at 500 eV (PAW, Γ point, dipole correction) then relaxed it for up to 12 steps, towards 0.12 eV/Å. Atoms tagged 0 stayed where the potentials put them, and those tagged 2 moved as one body. The undoped stacks' and crystalline oxides' values were calculated beforehand in the DFT code, with the same PAW files. A threshold shift is the vacuum step of a blank, which is the same stack with a layer of HfO₂, less this stack's.", "check_against_measurements": "This method missed its check: for six elements, differences between mean shifts were 0.32 V off, where 0.25 was allowed and predicting no change gives 0.44. That supports a large change's direction, and not its size. The other quantities are unchecked. No measured shift was compared for Mo. Measured with Ti alone, in other stacks: about +0.25 V for 1 nm of its oxide (Maeng et al., Applied Physics Letters 96, 082905, 2010).", "limits": "There is no silicon channel, gate metal or fixed charge, and the layer was put at the interface by hand. The potentials have no explicit long-range electrostatics. PET-MAD's energies favour large dipoles more than r²SCAN's do, so it probably exaggerates differences between layers. The slab's free faces can set its gap. The melt's height is fixed by an assumed volume for each oxide, which the added thickness mostly repeats.", "note": "This is one small glass. Its step scatters from glass to glass by 0.6 to 1.2 V, depending on the layer, so only the mean of many is a prediction. A state's shares are as the DFT code divides it among the atoms, and another division would give other shares.", "zero_of_the_shifts": "The blank only adds HfO₂ to HfO₂, which should shift nothing, yet its vacuum step lies 0.26 ± 0.05 V from that of the stack with no layer, for an unknown cause. So the zero of these shifts is unsure by about that much, and those from the blank were mostly more negative than the measured ones. This layer's mean shift is negative from the blank and positive from the stack with no layer, so the calculation doesn't show which way it moves a threshold.", "threshold_shift_of_all_cells_V": {"mean": -0.128, "standard_error": 0.061, "cells": 125, "mean_from_the_stack_with_no_layer": 0.131}, "r2SCAN": {"vacuum_step_hafnia_less_silica_eV": -0.107, "slab_gap_eV": 1.304, "highest_filled_state_shares": {"O": 0.96, "Si": 0.0, "Hf": 0.04, "Ti": 0.0, "Mo": 0.0}, "lowest_empty_state_shares": {"O": 0.35, "Si": 0.01, "Hf": 0.01, "Ti": 0.13, "Mo": 0.5}, "threshold_shift_V": -1.481, "largest_force_left_eV_per_angstrom": 0.088, "dopants": {"Mo": {"effective_coordination_number": 4.16, "oxygen_bond_angstrom": 1.798, "share_of_its_oxygens_on_Si": 0.11, "share_of_its_oxygens_on_Hf": 0.44}, "Ti": {"effective_coordination_number": 4.05, "oxygen_bond_angstrom": 1.856, "share_of_its_oxygens_on_Si": 0.48, "share_of_its_oxygens_on_Hf": 0.35}}, "Si_O_Si_bridges": 40, "oxygens_on_one_Si": 16, "O_O_bonds": 0}, "structure_from_the_learned_potentials": {"cell_angstrom": [10.5, 10.5, 29.0], "elements": "O Si O O Si O O O O O O O Si Si O O Si Si O O Si O O O O O O Si Si O Si Si O Si Si Si O Si O O O Si Si O O O O O Si Si O O Si Si O O O O O O Si O O O O Si O O O O Si O O O O Hf O O Hf O O O O O O O Hf O O O O O O Hf O O O O Hf O O O Hf Hf O O Hf Hf O O O O O O O O Hf O Hf O Hf Hf O Hf O Hf O Hf O Hf Hf O Hf O O Hf O Hf Hf O O Hf O Hf O Ti O O O O Ti O Ti Mo O Ti O O O O O O Ti Ti Mo O O O O O", "tags": "11101010001001110000010010011111101100010101111100010010000101001011001012222211221111222121212211221211112221111112122212222121211121212221121111111111111111111111111111", "positions_angstrom": [[2.71, 6.47, 12.692], [2.209, 7.769, 11.833], [10.317, 2.315, 11.02], [10.174, 3.996, 5.043], [4.155, 0.947, 10.341], [6.128, 1.006, 5.521], [5.7, 1.381, 10.073], [4.032, 7.667, 8.145], [0.287, 7.834, 7.359], [8.171, 8.088, 7.709], [8.328, 1.167, 12.779], [9.475, 1.37, 5.434], [5.433, 10.312, 6.416], [3.427, 3.542, 9.241], [9.863, 8.57, 9.69], [10.225, 10.216, 14.096], [9.619, 8.668, 8.109], [2.504, 10.096, 6.677], [2.319, 4.42, 5.422], [2.261, 8.677, 5.875], [0.765, 8.012, 5.815], [6.797, 7.176, 9.686], [1.303, 0.606, 6.304], [10.314, 9.224, 5.204], [8.73, 6.831, 11.379], [5.412, 8.695, 6.098], [7.575, 3.194, 5.345], [5.845, 4.04, 11.258], [8.783, 10.204, 13.333], [4.787, 4.022, 10.036], [7.118, 6.874, 11.222], [0.461, 9.496, 15.356], [10.159, 4.399, 9.665], [4.936, 7.294, 6.84], [5.352, 4.598, 14.075], [0.607, 3.737, 10.771], [6.409, 2.52, 7.648], [6.594, 1.3, 8.709], [6.242, 6.45, 7.288], [3.403, 1.901, 9.212], [8.523, 5.543, 8.267], [9.697, 8.127, 11.228], [10.264, 0.127, 6.088], [8.067, 1.223, 9.432], [2.113, 3.864, 10.171], [2.883, 8.898, 12.78], [7.406, 1.629, 15.942], [6.384, 5.512, 11.584], [9.132, 2.937, 5.752], [0.816, 5.0, 5.676], [6.099, 10.469, 7.898], [2.564, 7.826, 10.243], [6.217, 2.586, 6.022], [9.75, 4.507, 8.141], [1.886, 8.645, 15.37], [9.269, 3.171, 7.356], [0.504, 5.069, 7.274], [4.152, 6.164, 5.964], [0.719, 6.55, 5.111], [4.158, 9.84, 10.102], [3.755, 4.588, 6.194], [5.003, 3.758, 12.658], [2.544, 9.824, 8.269], [3.454, 4.271, 7.758], [0.591, 7.824, 11.916], [7.463, 6.754, 8.28], [3.671, 1.369, 11.839], [1.818, 1.098, 18.651], [3.888, 0.28, 6.274], [4.923, 3.544, 5.696], [3.357, 8.752, 9.183], [9.679, 10.195, 7.551], [0.298, 6.12, 17.101], [2.737, 2.456, 21.937], [0.011, 2.448, 22.131], [4.141, 7.698, 22.427], [2.769, 0.699, 23.888], [8.021, 0.7, 23.888], [3.296, 4.491, 16.702], [5.403, 1.264, 14.007], [0.005, 5.945, 22.136], [8.015, 4.199, 23.902], [6.888, 0.946, 19.566], [8.89, 4.166, 16.296], [8.549, 10.242, 17.932], [0.416, 4.549, 12.175], [9.388, 4.195, 22.427], [2.765, 4.197, 23.897], [0.33, 0.693, 23.946], [6.505, 7.953, 12.26], [2.729, 5.942, 21.94], [5.156, 8.789, 14.774], [7.978, 5.942, 21.941], [0.017, 0.106, 18.489], [7.988, 2.458, 21.941], [0.012, 9.443, 22.128], [6.13, 8.877, 19.095], [3.944, 7.628, 20.318], [1.479, 2.447, 23.519], [8.018, 7.696, 23.892], [9.764, 2.14, 18.022], [5.577, 7.702, 23.957], [1.983, 7.5, 17.301], [2.966, 0.705, 16.827], [3.459, 6.187, 17.942], [6.086, 5.961, 19.369], [4.141, 4.199, 22.426], [6.73, 2.451, 23.524], [5.258, 9.447, 22.135], [9.582, 0.341, 20.234], [3.699, 2.509, 17.585], [5.202, 6.235, 14.095], [0.388, 8.632, 18.162], [3.985, 4.111, 20.271], [0.825, 0.161, 16.438], [0.327, 7.696, 23.952], [0.096, 3.972, 17.735], [5.581, 0.699, 23.949], [9.393, 7.694, 22.424], [5.574, 4.199, 23.956], [9.934, 6.824, 18.984], [4.147, 0.701, 22.423], [2.766, 7.696, 23.894], [6.725, 5.948, 23.527], [5.262, 2.452, 22.134], [7.799, 9.673, 19.838], [5.254, 5.95, 22.14], [4.334, 9.36, 19.464], [2.736, 9.446, 21.938], [3.058, 5.868, 19.871], [3.421, 7.57, 14.233], [8.972, 7.932, 20.241], [1.478, 9.443, 23.519], [2.759, 6.285, 15.673], [7.988, 9.446, 21.94], [3.072, 2.422, 19.596], [0.324, 4.194, 23.953], [9.398, 0.695, 22.422], [6.728, 9.448, 23.521], [4.07, 0.749, 20.18], [8.238, 6.517, 17.543], [1.474, 5.943, 23.523], [7.817, 6.782, 14.802], [7.777, 1.679, 18.042], [7.211, 3.612, 18.481], [6.016, 0.173, 15.203], [10.495, 5.724, 14.498], [2.221, 3.347, 13.447], [7.259, 3.227, 11.144], [7.563, 9.613, 14.293], [8.18, 3.096, 15.065], [8.951, 9.343, 11.983], [3.736, 2.073, 13.558], [0.719, 4.124, 14.003], [3.154, 9.215, 17.817], [6.563, 7.829, 14.053], [9.889, 8.291, 15.708], [1.417, 3.881, 15.92], [2.913, 1.192, 14.882], [9.904, 2.936, 14.164], [4.98, 0.294, 16.637], [1.953, 4.071, 18.607], [8.512, 1.924, 11.068], [9.349, 6.59, 15.787], [6.827, 5.299, 18.02], [5.524, 5.083, 16.848], [4.25, 3.809, 14.982], [6.889, 4.112, 14.36], [9.755, 4.854, 19.277], [1.395, 6.779, 19.4]]}, "structure_after_r2SCAN": {"cell_angstrom": [10.5, 10.5, 29.0], "elements": "O Si O O Si O O O O O O O Si Si O O Si Si O O Si O O O O O O Si Si O Si Si O Si Si Si O Si O O O Si Si O O O O O Si Si O O Si Si O O O O O O Si O O O O Si O O O O Si O O O O Hf O O Hf O O O O O O O Hf O O O O O O Hf O O O O Hf O O O Hf Hf O O Hf Hf O O O O O O O O Hf O Hf O Hf Hf O Hf O Hf O Hf O Hf Hf O Hf O O Hf O Hf Hf O O Hf O Hf O Ti O O O O Ti O Ti Mo O Ti O O O O O O Ti Ti Mo O O O O O", "tags": "11101010001001110000010010011111101100010101111100010010000101001011001012222211221111222121212211221211112221111112122212222121211121212221121111111111111111111111111111", "positions_angstrom": [[2.845, 6.42, 12.623], [2.271, 7.707, 11.799], [10.401, 2.244, 10.913], [10.174, 3.996, 5.043], [4.192, 0.929, 10.323], [6.128, 1.006, 5.521], [5.742, 1.368, 10.092], [4.032, 7.667, 8.145], [0.287, 7.834, 7.359], [8.171, 8.088, 7.709], [8.447, 1.145, 12.688], [9.475, 1.37, 5.434], [5.433, 10.312, 6.416], [3.479, 3.518, 9.217], [9.918, 8.559, 9.676], [10.387, 10.251, 14.0], [9.619, 8.668, 8.109], [2.504, 10.096, 6.677], [2.319, 4.42, 5.422], [2.261, 8.677, 5.875], [0.765, 8.012, 5.815], [6.799, 7.203, 9.671], [1.303, 0.606, 6.304], [10.314, 9.224, 5.204], [8.783, 6.787, 11.31], [5.412, 8.695, 6.098], [7.575, 3.194, 5.345], [5.936, 4.018, 11.182], [8.928, 10.201, 13.276], [4.852, 4.003, 9.984], [7.173, 6.864, 11.186], [0.639, 9.508, 15.246], [10.181, 4.378, 9.653], [4.936, 7.294, 6.84], [5.516, 4.579, 13.995], [0.66, 3.686, 10.714], [6.409, 2.52, 7.648], [6.594, 1.3, 8.709], [6.242, 6.45, 7.288], [3.474, 1.879, 9.17], [8.523, 5.543, 8.267], [9.776, 8.066, 11.201], [10.264, 0.127, 6.088], [8.092, 1.181, 9.371], [2.162, 3.829, 10.127], [2.945, 8.86, 12.709], [7.578, 1.643, 15.826], [6.454, 5.492, 11.52], [9.132, 2.937, 5.752], [0.816, 5.0, 5.676], [6.099, 10.469, 7.898], [2.573, 7.807, 10.206], [6.217, 2.586, 6.022], [9.75, 4.507, 8.141], [2.058, 8.652, 15.268], [9.269, 3.171, 7.356], [0.504, 5.069, 7.274], [4.152, 6.164, 5.964], [0.719, 6.55, 5.111], [4.194, 9.825, 10.075], [3.755, 4.588, 6.194], [5.137, 3.716, 12.594], [2.544, 9.824, 8.269], [3.454, 4.271, 7.758], [0.651, 7.705, 11.898], [7.463, 6.754, 8.28], [3.705, 1.354, 11.807], [1.976, 1.11, 18.552], [3.888, 0.28, 6.274], [4.923, 3.544, 5.696], [3.362, 8.751, 9.174], [9.679, 10.195, 7.551], [0.464, 6.127, 16.964], [2.908, 2.456, 21.8], [0.182, 2.448, 21.994], [4.312, 7.697, 22.29], [2.94, 0.699, 23.75], [8.192, 0.7, 23.751], [3.474, 4.489, 16.621], [5.548, 1.238, 13.9], [0.176, 5.944, 21.999], [8.186, 4.198, 23.765], [7.057, 0.944, 19.456], [9.05, 4.224, 16.174], [8.713, 10.242, 17.804], [0.489, 4.473, 12.123], [9.559, 4.195, 22.29], [2.936, 4.196, 23.76], [0.502, 0.693, 23.809], [6.59, 7.955, 12.221], [2.9, 5.942, 21.802], [5.298, 8.773, 14.732], [8.15, 5.942, 21.804], [0.178, 0.117, 18.365], [8.159, 2.458, 21.804], [0.183, 9.442, 21.991], [6.298, 8.878, 18.966], [4.125, 7.607, 20.18], [1.65, 2.447, 23.382], [8.189, 7.695, 23.755], [9.923, 2.15, 17.887], [5.748, 7.702, 23.82], [2.176, 7.51, 17.204], [3.137, 0.712, 16.761], [3.644, 6.175, 17.83], [6.317, 5.969, 19.22], [4.312, 4.199, 22.289], [6.901, 2.45, 23.387], [5.429, 9.447, 21.998], [9.748, 0.352, 20.1], [3.858, 2.521, 17.48], [5.353, 6.209, 14.006], [0.553, 8.642, 18.015], [4.16, 4.112, 20.132], [1.002, 0.175, 16.325], [0.498, 7.696, 23.814], [0.26, 3.979, 17.636], [5.752, 0.699, 23.812], [9.564, 7.693, 22.287], [5.745, 4.198, 23.818], [10.102, 6.856, 18.837], [4.318, 0.7, 22.286], [2.937, 7.695, 23.757], [6.896, 5.948, 23.39], [5.433, 2.451, 21.997], [7.964, 9.663, 19.716], [5.426, 5.95, 22.003], [4.515, 9.351, 19.378], [2.907, 9.446, 21.801], [3.216, 5.867, 19.755], [3.576, 7.556, 14.14], [9.146, 7.939, 20.101], [1.649, 9.443, 23.382], [2.934, 6.288, 15.575], [8.159, 9.446, 21.802], [3.235, 2.423, 19.529], [0.495, 4.194, 23.816], [9.569, 0.695, 22.284], [6.899, 9.447, 23.384], [4.241, 0.758, 20.046], [8.424, 6.562, 17.39], [1.645, 5.942, 23.386], [7.989, 6.764, 14.679], [7.932, 1.669, 17.933], [7.382, 3.617, 18.285], [6.175, 0.184, 15.118], [10.685, 5.726, 14.378], [2.391, 3.368, 13.359], [7.357, 3.224, 11.029], [7.72, 9.614, 14.247], [8.357, 3.113, 14.98], [9.062, 9.289, 11.964], [3.867, 2.082, 13.507], [0.878, 4.099, 13.941], [3.334, 9.223, 17.724], [6.712, 7.824, 14.011], [10.057, 8.303, 15.567], [1.58, 3.89, 15.819], [3.058, 1.197, 14.816], [10.083, 2.879, 14.127], [5.166, 0.329, 16.564], [2.1, 4.076, 18.512], [8.59, 1.898, 10.98], [9.55, 6.591, 15.655], [7.03, 5.319, 17.852], [5.708, 5.136, 16.698], [4.428, 3.78, 14.91], [7.058, 4.1, 14.24], [9.899, 4.88, 19.135], [1.569, 6.794, 19.241]]}, "run_times": ["melt and quench of 2 cells with the learned potential PET-MAD, 64 runs (170 atoms): 2,052 to 5,872 s each on 4 vCPUs (AMD EPYC, Intel Xeon).", "r²SCAN relaxation, 127 runs (170 atoms): 117 to 719 s each on 16 vCPUs (AMD EPYC, Intel Xeon).", "HSE06 single point, 4 runs (170 atoms): 478 to 1,026 s each on 16 vCPUs (AMD EPYC, Intel Xeon)."]}